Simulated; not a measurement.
{"series": "Ions by the loss of OH from HfCp₃₋ₙ(OH)ₙ, in the gas", "what_changes": "the number of Cp ligands that OH replaces, n", "about": "These values are gathered from the members' own records, and the series may have further members that aren't given here. A pair of members is compared in the methods that have both. The methods disagree on it if two put it in opposite orders, each by more than any stated margin, and it's otherwise too close to tell if one is within that margin. Signs are counted likewise. A percentage is null where the mean size is within the margin. Agreement between methods doesn't show that they're right.", "quantities": [{"quantity": "the threshold at 0 K of dissociative attachment, with the electron on what is lost, in eV", "methods_and_checks": ["A threshold is the least energy that an electron has to bring for the parts at rest, with no barrier or resonance calculated, and a negative one means that the step gives out energy. Single points in PySCF, in a triple-zeta basis with diffuse functions (quadruple zeta for CCSD(T)), on ωB97X-D3(BJ) structures, with a shared spin–orbit shift and, unless the value is vertical, zero-point energy. A member may never have been made. Each ion has the lowest form that any start reached. Other isomers weren't searched for, and may lie lower. Thresholds of attachment aren't checked against measurements."], "members": [{"member": "e⁻ + HfCp2(OH) → HfCp2 + OH⁻", "note": "The singlet of HfCp2 lies too close to its triplet to be sure of its spin.", "ωB97M-V": 3.86, "PBE0-D3(BJ)": 3.76, "r²SCAN-D4": 3.81, "B2GP-PLYP-D3(BJ)": 3.82}, {"member": "e⁻ + HfCp(OH)2 → HfCp(OH) + OH⁻", "note": "In ωB97M-V, HfCp(OH) is a mixture of spins (⟨S²⟩ is 0.31, against 0.00 for a pure singlet), and no energy is corrected for that.", "ωB97M-V": 3.74, "PBE0-D3(BJ)": 3.87, "r²SCAN-D4": 3.98, "B2GP-PLYP-D3(BJ)": 3.85, "CCSD(T)": 3.74}, {"member": "e⁻ + Hf(OH)3 → Hf(OH)2 + OH⁻", "ωB97M-V": 3.63, "PBE0-D3(BJ)": 3.9, "r²SCAN-D4": 4.25, "B2GP-PLYP-D3(BJ)": 3.72, "CCSD(T)": 3.56}], "agreement": {"margin": 0.05, "all methods": {"on_each_member's_sign": {"agree": 3, "disagree": 0}, "on_each_pair's_order": {"agree": 0, "disagree": 3}}, "PBE0-D3(BJ) against ωB97M-V": {"on_each_member's_sign": {"agree": 3, "disagree": 0}, "on_each_pair's_order": {"agree": 0, "disagree": 2, "too_close_to_tell": 1}, "mean_difference": 0.1, "mean_absolute_difference_as_percent_of_the_mean_size": 4.5, "mean_absolute_difference_in_changes_between_members_as_percent_of_their_mean_size": 160.9}, "r²SCAN-D4 against ωB97M-V": {"on_each_member's_sign": {"agree": 3, "disagree": 0}, "on_each_pair's_order": {"agree": 0, "disagree": 3}, "mean_difference": 0.27, "mean_absolute_difference_as_percent_of_the_mean_size": 8.1, "mean_absolute_difference_in_changes_between_members_as_percent_of_their_mean_size": 291.3}, "B2GP-PLYP-D3(BJ) against ωB97M-V": {"on_each_member's_sign": {"agree": 3, "disagree": 0}, "on_each_pair's_order": {"agree": 2, "disagree": 0, "too_close_to_tell": 1}, "mean_difference": 0.0533, "mean_absolute_difference_as_percent_of_the_mean_size": 2.1, "mean_absolute_difference_in_changes_between_members_as_percent_of_their_mean_size": 65.2}, "CCSD(T) against ωB97M-V": {"on_each_member's_sign": {"agree": 2, "disagree": 0}, "on_each_pair's_order": {"agree": 1, "disagree": 0}, "mean_difference": -0.035, "mean_absolute_difference_as_percent_of_the_mean_size": 0.9, "mean_absolute_difference_in_changes_between_members_as_percent_of_their_mean_size": 63.6}}}, {"quantity": "the threshold at 0 K of dissociative ionisation, in eV", "methods_and_checks": ["A threshold is the least energy that an electron has to bring for the parts at rest, with no barrier or resonance calculated, and a negative one means that the step gives out energy. Single points in PySCF, in a triple-zeta basis with diffuse functions (quadruple zeta for CCSD(T)), on ωB97X-D3(BJ) structures, with a shared spin–orbit shift and, unless the value is vertical, zero-point energy. A member may never have been made. Each ion has the lowest form that any start reached. Other isomers weren't searched for, and may lie lower. The check that follows covers only the members that are marked as within it. On 16 measured thresholds of dissociative ionisation (of halomethanes, three hydrides and three carbonyls), ωB97M-V is off by a mean of 0.25 eV (2.1%), which passes the limit of 3% that was set beforehand, as do its trends."], "members": [{"member": "e⁻ + HfCp2(OH) → HfCp2⁺ + OH + 2 e⁻", "ωB97M-V": 10.79, "PBE0-D3(BJ)": 10.64, "r²SCAN-D4": 10.82, "B2GP-PLYP-D3(BJ)": 10.85}, {"member": "e⁻ + HfCp(OH)2 → HfCp(OH)⁺ + OH + 2 e⁻", "ωB97M-V": 11.54, "PBE0-D3(BJ)": 11.39, "r²SCAN-D4": 11.54, "B2GP-PLYP-D3(BJ)": 11.57, "CCSD(T)": 11.63}, {"member": "e⁻ + Hf(OH)3 → Hf(OH)2⁺ + OH + 2 e⁻", "ωB97M-V": 12.0, "PBE0-D3(BJ)": 11.85, "r²SCAN-D4": 11.96, "B2GP-PLYP-D3(BJ)": 12.0, "CCSD(T)": 12.07}], "agreement": {"margin": 0.05, "all methods": {"on_each_member's_sign": {"agree": 3, "disagree": 0}, "on_each_pair's_order": {"agree": 3, "disagree": 0}}, "PBE0-D3(BJ) against ωB97M-V": {"on_each_member's_sign": {"agree": 3, "disagree": 0}, "on_each_pair's_order": {"agree": 3, "disagree": 0}, "mean_difference": -0.15, "mean_absolute_difference_as_percent_of_the_mean_size": 1.3, "mean_absolute_difference_in_changes_between_members_as_percent_of_their_mean_size": 0.0}, "r²SCAN-D4 against ωB97M-V": {"on_each_member's_sign": {"agree": 3, "disagree": 0}, "on_each_pair's_order": {"agree": 3, "disagree": 0}, "mean_difference": -0.00333, "mean_absolute_difference_as_percent_of_the_mean_size": 0.2, "mean_absolute_difference_in_changes_between_members_as_percent_of_their_mean_size": 5.8}, "B2GP-PLYP-D3(BJ) against ωB97M-V": {"on_each_member's_sign": {"agree": 3, "disagree": 0}, "on_each_pair's_order": {"agree": 3, "disagree": 0}, "mean_difference": 0.03, "mean_absolute_difference_as_percent_of_the_mean_size": 0.3, "mean_absolute_difference_in_changes_between_members_as_percent_of_their_mean_size": 5.0}, "CCSD(T) against ωB97M-V": {"on_each_member's_sign": {"agree": 2, "disagree": 0}, "on_each_pair's_order": {"agree": 1, "disagree": 0}, "mean_difference": 0.08, "mean_absolute_difference_as_percent_of_the_mean_size": 0.7, "mean_absolute_difference_in_changes_between_members_as_percent_of_their_mean_size": 4.3}}}, {"quantity": "the threshold at 0 K of dissociative attachment, with the electron on what remains, in eV", "methods_and_checks": ["A threshold is the least energy that an electron has to bring for the parts at rest, with no barrier or resonance calculated, and a negative one means that the step gives out energy. Single points in PySCF, in a triple-zeta basis with diffuse functions (quadruple zeta for CCSD(T)), on ωB97X-D3(BJ) structures, with a shared spin–orbit shift and, unless the value is vertical, zero-point energy. A member may never have been made. Each ion has the lowest form that any start reached. Other isomers weren't searched for, and may lie lower. Thresholds of attachment aren't checked against measurements."], "members": [{"member": "e⁻ + HfCp2(OH) → HfCp2⁻ + OH", "ωB97M-V": 5.47, "PBE0-D3(BJ)": 5.04, "r²SCAN-D4": 5.06, "B2GP-PLYP-D3(BJ)": 5.37}, {"member": "e⁻ + HfCp(OH)2 → HfCp(OH)⁻ + OH", "note": "In the reference determinant of B2GP-PLYP-D3(BJ), HfCp(OH)⁻ is a mixture of spins (⟨S²⟩ is 1.05, against 0.75 for a pure doublet), which makes B2GP-PLYP-D3(BJ) less sure.", "ωB97M-V": 5.25, "PBE0-D3(BJ)": 5.18, "r²SCAN-D4": 5.28, "B2GP-PLYP-D3(BJ)": 5.35, "CCSD(T)": 5.14}, {"member": "e⁻ + Hf(OH)3 → Hf(OH)2⁻ + OH", "ωB97M-V": 5.23, "PBE0-D3(BJ)": 5.23, "r²SCAN-D4": 5.37, "B2GP-PLYP-D3(BJ)": 5.31, "CCSD(T)": 5.19}], "agreement": {"margin": 0.05, "all methods": {"on_each_member's_sign": {"agree": 3, "disagree": 0}, "on_each_pair's_order": {"agree": 0, "disagree": 2, "too_close_to_tell": 1}}, "PBE0-D3(BJ) against ωB97M-V": {"on_each_member's_sign": {"agree": 3, "disagree": 0}, "on_each_pair's_order": {"agree": 0, "disagree": 2, "too_close_to_tell": 1}, "mean_difference": -0.167, "mean_absolute_difference_as_percent_of_the_mean_size": 3.1, "mean_absolute_difference_in_changes_between_members_as_percent_of_their_mean_size": 179.2}, "r²SCAN-D4 against ωB97M-V": {"on_each_member's_sign": {"agree": 3, "disagree": 0}, "on_each_pair's_order": {"agree": 0, "disagree": 2, "too_close_to_tell": 1}, "mean_difference": -0.08, "mean_absolute_difference_as_percent_of_the_mean_size": 3.6, "mean_absolute_difference_in_changes_between_members_as_percent_of_their_mean_size": 229.2}, "B2GP-PLYP-D3(BJ) against ωB97M-V": {"on_each_member's_sign": {"agree": 3, "disagree": 0}, "on_each_pair's_order": {"agree": 1, "disagree": 0, "too_close_to_tell": 2}, "mean_difference": 0.0267, "mean_absolute_difference_as_percent_of_the_mean_size": 1.8, "mean_absolute_difference_in_changes_between_members_as_percent_of_their_mean_size": 83.3}, "CCSD(T) against ωB97M-V": {"on_each_member's_sign": {"agree": 2, "disagree": 0}, "on_each_pair's_order": {"agree": 0, "disagree": 0, "too_close_to_tell": 1}, "mean_difference": -0.075, "mean_absolute_difference_as_percent_of_the_mean_size": 1.4, "mean_absolute_difference_in_changes_between_members_as_percent_of_their_mean_size": null}}}]}